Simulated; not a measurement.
{"formula": "BaAg7Zn5", "space_group": "Imm2", "property": "Bader charges", "method": {"name": "r²SCAN, with Bader's analysis of the density", "program": "our DFT code", "known_error": "In our tests on over 100 crystals, our DFT code's and VASP's mean charges of an element differed by 0.01 e in the median, and by about 0.3 e at most, in perchlorates, where our DFT code's match a calculation with all the electrons."}, "notes": ["Sites are numbered by element in the order of the structure's list, and are given only where an element's atoms differ by 0.05 e or more.", "A Bader charge is not an oxidation state: in a salt it's usually smaller, and in an alloy it also counts how the atoms share the space.", "Our own script averages the atoms' charges, and gives any maximum of the density on a bond between two like atoms of a non-metal or metalloid to those atoms.", "Electrons between the atoms, as in an electride, count as an atom's unless the density has a maximum there."], "values": {"mean_charges_e": {"Ba": 1.23, "Ag": -0.23, "Zn": 0.07}, "charges_of_unlike_sites_e": {"Ag1": -0.24, "Ag2": -0.13, "Ag3": -0.29, "Ag4": -0.3, "Ag5": -0.17, "Zn1": 0.03, "Zn2": 0.09}, "mean_basin_volumes_Å3": {"Ba": 24.2, "Ag": 19.5, "Zn": 15.2}}, "structure": {"cell": {"a": 5.222, "b": 9.489, "c": 9.537}, "sites": [["Ba", "2a", 0, 0, 0], ["Ag", "2a", 0, 0, 0.3489], ["Ag", "2a", 0, 0, 0.6468], ["Ag", "2b", 0, 0.5, 0.2733], ["Ag", "4d", 0, 0.2728, 0.505], ["Ag", "4d", 0, 0.353, 0.0035], ["Zn", "2b", 0, 0.5, 0.7428], ["Zn", "8e", 0.2498, 0.2535, 0.7542]], "relaxed_in": "r²SCAN", "starting_structure": "a calculated one from the Alexandria database"}, "ground_state": {"method": "r²SCAN", "program": "our DFT code", "energy_above_hull_meV_per_atom": 39, "magnetic_order": "none"}, "run_times": {"this_property": ["Our DFT code, r²SCAN single point with Bader charges (13 atoms, 360 k-points): 28 s on 16 vCPUs (AMD EPYC)."]}}